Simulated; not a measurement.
{"material": "amorphous As₄₁Ge₁₀Se₄₉", "family": "chalcogenide glasses", "design": {"Ge": 10, "As": 41, "Sb": 0, "Si": 0, "Ga": 0, "chalcogens": {"Se": 100}}, "nominal_atomic_percent": {"As": 41, "Ge": 10, "Se": 49.0}, "method": "A learned potential (a NEP fitted to r²SCAN-D3) cooled 16 melts of about 400 atoms from 1400 K at 0.5 K/ps in LAMMPS. The melts were cooled under 0.1 GPa, which was then released. The densities and neighbours are the potential's, at 300 K, over the 16 that stayed amorphous. The mean coordination counts an atom's neighbours, which lie within 1.18 times the sum of the covalent radii. The neighbours are counted in the same way. The rest are means over small cells, which the potential quenched faster. r²SCAN-D3 in the DFT code relaxed the atoms without spin, in a cell whose volume the potential had set, and HSE06 was run on the result. A gap lies between a cell's highest filled and lowest empty levels at Γ. The gap without tail states leaves about four orbitals per hundred atoms out of each band. The formation energy is from the elements' crystals, with no correction. The quench is many orders of magnitude faster than any real melt's, and the glass has no hydrogen or pores, so a deposited film may be denser or lighter. This composition may crystallise or unmix when it is really melted. In tests r²SCAN-D3 lowered the potential's resting cells by 20 to 75 meV/atom, so the potential's structures are approximate.", "check_against_measurements": {"summary": "This method's density was compared with 44 bulk chalcogenide glasses. It was 5% low on average and 12% low at worst, and a change between any two was off by 4.4% (root mean square). Between like glasses of one series it did no better than keeping the volume of an atom constant. The error follows the composition, for a reason that is unchecked. Ge–As–Se glasses with at most 25% Ge and at least 60% Se were 6 to 10% too light and GeS₂ 12%, while selenides with 33 to 40% Ge were within 2%, glasses with Ga within about 3%, and tellurides 0 to 5% too light. The number density is the same quantity over the known mean mass, so it has the same errors. No deposited film was compared, and nor was any gap, formation energy or coordination number.", "properties": {"density": {"bar": "met", "least_change_taken_as_resolved": "13%"}, "number density": {"bar": "met", "least_change_taken_as_resolved": "13%"}}}, "density_g_per_cm3": {"mean": 4.242, "standard_error": 0.011}, "atoms_per_nm3": {"mean": 33.316, "standard_error": 0.087}, "mean_coordination": {"mean": 2.621, "standard_error": 0.002}, "formation_energy_ev_per_atom": {"mean": -0.047, "standard_error": 0.005}, "r2scan_gap_ev": {"mean": 0.783, "standard_error": 0.146}, "r2scan_gap_without_tail_states_ev": {"mean": 1.645, "standard_error": 0.035}, "hse06_gap_ev": {"mean": 1.132, "standard_error": 0.189}, "hse06_gap_without_tail_states_ev": {"mean": 2.125, "standard_error": 0.038}, "each_glass_density_g_per_cm3": [4.157, 4.182, 4.284, 4.273, 4.232, 4.241, 4.289, 4.18, 4.274, 4.252, 4.279, 4.213, 4.225, 4.205, 4.295, 4.288], "neighbours": {"As": {"As": {"number": 1.358, "distance_angstrom": 2.52}, "Ge": {"number": 0.113, "distance_angstrom": 2.479}, "Se": {"number": 1.54, "distance_angstrom": 2.428}}, "Ge": {"As": {"number": 0.464, "distance_angstrom": 2.479}, "Se": {"number": 3.527, "distance_angstrom": 2.391}}, "Se": {"As": {"number": 1.289, "distance_angstrom": 2.428}, "Ge": {"number": 0.72, "distance_angstrom": 2.391}, "Se": {"number": 0.005, "distance_angstrom": 2.372}}}, "small_cells": {"asked": 6, "relaxed": 6, "with_hse06": 6, "whose_relaxation_ended_early": 0, "with_crystalline_order": 0}, "run_times": ["a learned potential's quench at 0.5 K/ps in LAMMPS, 4 melts to a run, 4 runs (400 atoms): 5,390 to 6,005 s each on 4 vCPUs (AMD EPYC).", "a learned potential's quench of 6 small cells in LAMMPS (78 atoms): 207 s on 4 vCPUs (AMD EPYC).", "r²SCAN-D3 relaxation, 6 runs (78 to 82 atoms): 76 to 284 s each on 16 vCPUs (AMD EPYC).", "r²SCAN-D3 single point, 6 runs (78 to 82 atoms): 10 to 14 s each on 16 vCPUs (AMD EPYC, Intel Xeon).", "HSE06 single point, 6 runs (78 to 82 atoms): 26 to 61 s each on 16 vCPUs (AMD EPYC, Intel Xeon)."]}